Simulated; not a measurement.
{"formula": "BiVO4", "space_group": "I4_1/a", "property": "point defect", "of": {"defect": "interstitial V"}, "method": {"name": "DD-RSH-CAM supercell at one k-point, with the atoms held where r²SCAN left them after a search in PBEsol, and corrected for its size", "program": "Our DFT code for the hybrid's energies, with VASP 6.6.1 for the search and the defect's orbitals, our DFT code for the band gap and the permittivities, and pydefect 0.10.1 for the correction", "known_error": "This sort of defect wasn't checked systematically, but donors' levels deeper than 0.1 eV were 0.4 eV from measured ones on average, and anion vacancies' 0.2 eV. Those checks against measurement, and any on this hybrid's levels in the notes, took its energies from VASP, and weren't repeated with our DFT code's, which are used here."}, "notes": ["Charges from +5 to −1 were calculated, in a supercell of 60 atoms whose images lie 10.0 Å apart. There, at one mean-value k-point, away from Γ, VASP relaxed 33 defect structures with PBEsol, and then, with r²SCAN, the best at each charge that the defect held. A relaxation stops, often at its first step in the second functional, once it is predicted to gain under 4 meV more in the first or 8 meV in the second, and that gain is counted. One that runs out of steps may have up to 50 meV left. The size correction (after Kumagai and Oba) uses a static permittivity of 67 to 90 by axis.", "Only its likeliest places were calculated, so a lower one may have been missed. Only the nearest neighbours are listed, so longer bonds may be left out.", "The remaining notes are on the crystal's structure and ground state.", "With spin–orbit coupling a gap in r²SCAN is usually too narrow, so it needn't be nearer the real one than the gap without."], "caution": "Some of these results are doubtful; see the notes after them.", "values": {"host_band_gap_eV": 3.9, "stable_charges": [5, 4, 3, 2, 0, -1], "transition_levels": [{"charges": "+5/+4", "above_valence_band_eV": 1.01, "below_conduction_band_eV": 2.9}, {"charges": "+4/+3", "above_valence_band_eV": 1.37, "below_conduction_band_eV": 2.54}, {"charges": "+3/+2", "above_valence_band_eV": 1.7, "below_conduction_band_eV": 2.2}, {"charges": "+2/0", "above_valence_band_eV": 2.1, "below_conduction_band_eV": 1.8}, {"charges": "0/-1", "above_valence_band_eV": 3.16, "below_conduction_band_eV": 0.74}]}, "structure": {"origin_choice": 2, "cell": {"a": 5.121, "c": 11.621}, "sites": [["Bi", "4a", 0, 0.25, 0.125], ["V", "4b", 0, 0.25, 0.625], ["O", "16f", 0.1391, 0.0011, 0.7037]], "relaxed_in": "r²SCAN", "starting_structure": "a measured one from the Crystallography Open Database"}, "ground_state": {"method": "r²SCAN", "program": "our DFT code", "energy_above_hull_meV_per_atom": 0, "magnetic_order": "none"}, "notes_on_the_results": {"notes": ["VASP then ran DD-RSH-CAM on seven of the defect's structures and on the perfect cell, with the atoms held. Those are the states that were stable in r²SCAN or might become so, and the hybrid hasn't tested any other charge. The valence-band top is the perfect cell's highest level, moved by r²SCAN's step from its k-point to the true top, and the gap of 3.9 eV is DD-RSH-CAM's by our DFT code. These values leave out spin–orbit coupling, which narrows the ground state's gap by 0.14 eV. DD-RSH-CAM's share of exact exchange falls from 100% at short range to 16% at long range, which is the inverse of the crystal's electronic permittivity, and is half way between at 0.4 Å. Where a band edge is made of d levels whose shell isn't full, DD-RSH-CAM's gap can be far too wide: by 1 to 3 eV in the monoxides from MnO to NiO (Liu et al., 2020, J. Phys.: Condens. Matter 32, 015502). In our tests it is 0.7 eV too wide in TiO₂, whose shell is empty, and in LiCoO₂, whose cobalt has no moment, it is 6.5 eV where HSE06 gives 4.2. Our DFT code then ran each of VASP's DD-RSH-CAM supercells again, with its own PAW files, starting from VASP's spins, and sought no other spin. The hybrid's energies and forces, the potentials for its size corrections and the perfect cell's levels are all our DFT code's. VASP's runs give only the shapes and heights of the defect's orbitals, which decide whether a state counts, and the atoms' shares of the spin.", "As the Fermi level rises through the gap, the defect's charge goes from +5 to +4, then +3, then +2, then 0, then −1. (+5/+4) lies 1.01 eV above the valence-band top and 2.90 eV below the conduction-band bottom. (+4/+3) lies 1.37 eV above the valence-band top and 2.54 eV below the conduction-band bottom. (+3/+2) lies 1.70 eV above the valence-band top and 2.20 eV below the conduction-band bottom. (+2/0) lies 2.10 eV above the valence-band top and 1.80 eV below the conduction-band bottom. It takes more than one electron at once (negative U), and there the charge +1 lies 0.33 eV higher. (0/−1) lies 3.16 eV above the valence-band top and 0.74 eV below the conduction-band bottom.", "Counting from the valence-band top, the study from r²SCAN's energies, in HSE06's gap of 3.3 eV, has (+5/+3) at 1.40 eV; (+3/+2) at 2.12 eV; (+2/+1) at 2.43 eV; (+1/0) at 2.63 eV; (0/−1) at 2.67 eV. That puts (+5/+3) 1.89 eV, (+3/+2) 1.17 eV, (+2/+1) 0.86 eV, (+1/0) 0.66 eV and (0/−1) 0.62 eV below HSE06's conduction-band bottom. That study's figures are by VASP.", "At a charge of +3, with two unpaired electrons and 91% of the atoms' spin on two V, it has 6 O at 1.81 to 2.14 Å. At a charge of +2, with three unpaired electrons and 94% of the atoms' spin on two V, it has 6 O at 1.93 to 2.10 Å. At a charge of +4, with one unpaired electron and 89% of the atoms' spin on one V, it has 5 O at 1.78 to 2.06 Å. At a charge of +5, it has 5 O at 1.70 to 2.00 Å. At a charge of 0, with three unpaired electrons and 96% of the atoms' spin on four V, it has 6 O at 1.97 to 2.08 Å.", "At a charge of +1, DD-RSH-CAM leaves a force of 3.2 eV/Å, net of any in the perfect cell, on an atom of a localised state that misses being stable by 0.33 eV, so that state might gain up to some tenths of an eV by relaxing.", "Where V has a partly filled d or f shell, its levels are less sure, since its structures and spins are r²SCAN's, and a hybrid too can misplace such a shell. At a charge of +5 the correction for the cell's size is 0.7 eV. It takes the charge as a point, and hasn't been tested here at so high a charge, so what rests on that state is less sure than usual.", "The remaining notes are on the crystal's structure and ground state.", "The crystal's relaxation began in space group C2/c with 12 atoms in the primitive cell, and ended within 0.03 Å of the higher symmetry of space group I4_1/a.", "Without spin–orbit coupling, a wide gap in r²SCAN of an oxide of Bi is typically within about 10% of the measured edge of absorption."]}, "run_times": {"this_property": ["Our DFT code, r²SCAN DFPT permittivity and Born charges with their ground state (12 atoms, 128 k-points, further k-points of its own for the field's response): 12 s on 16 vCPUs (AMD EPYC).", "Our DFT code, RPA@r²SCAN dielectric matrix at one q-point with its ground state (12 atoms, 9 k-points, 636 empty bands, 150 eV screening cutoff): 10 s on 16 vCPUs (AMD EPYC).", "Our DFT code, DD-RSH-CAM single point (12 atoms, 75 k-points): 40 s on 16 vCPUs (AMD EPYC).", "Our DFT code, DD-RSH-CAM's screened stand-in single point with band energies (12 atoms, 75 k-points, bands at 5 k-points): 59 s on 16 vCPUs (AMD EPYC).", "Our DFT code, r²SCAN single point (12 atoms, 75 k-points): 6 s on 4 vCPUs (AMD EPYC).", "Our DFT code, HSE06 single point with band energies (12 atoms, 75 k-points, bands at 5 k-points): 73 s on 16 vCPUs (AMD EPYC).", "Our DFT code, r²SCAN single point with band energies (12 atoms, 128 k-points, bands at 4 k-points): 7 s on 4 vCPUs (AMD EPYC).", "Our DFT code, r²SCAN DFPT Γ-point phonons, permittivity and Born charges with their ground state (12 atoms, 128 k-points, further k-points of its own for the field's response): 29 s on 16 vCPUs (AMD EPYC).", "Our DFT code, r²SCAN DFPT Γ-point phonons with their ground state (12 atoms, 432 k-points): 52 s on 16 vCPUs (Intel Xeon).", "pydefect, finite-size charge corrections, 50 runs: 2 to 5 s each on 4 vCPUs, summing to 2.2 min.", "Our DFT code, DD-RSH-CAM single point of a supercell, 8 runs (1 k-point): from 5.9 min (61 atoms) to 28 min (61 atoms, spin-polarised) on 4 vCPUs (Intel Xeon), summing to 2.5 h.", "Its runs, timed or not, include those on the perfect crystal, and the semilocal search for the defect's structures."]}}